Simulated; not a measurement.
{"formula": "Hg3Tl4S2", "space_group": "C2/m", "property": "electric field gradients and quadrupole couplings", "method": {"name": "r²SCAN+rVV10", "program": "dft", "known_error": "These runs use's own PAW data, which differ from the ground state's."}, "notes": ["The gradients are for atoms at rest. Vzz is the tensor's principal value of largest size. A coupling is the size of eQVzz/h, for the isotope's tabulated quadrupole moment Q (Stone, IAEA, INDC(NDS)-0833, 2021). A site's number counts its element's sites in the structure's order.", "Spin–orbit coupling is left out, which can move the gradients at and beside Hg and Tl. In our tests it moved some heavy elements' by next to nothing, and Bi's in Bi₂Se₃ by over half."], "caution": "Some of these results are doubtful; see the notes after them.", "structure": {"cell": {"a": 13.319, "b": 4.075, "c": 9.539, "beta": 99.13}, "sites": [["Hg", "2a", 0, 0, 0], ["Hg", "4i", 0.3362, 0, 0.517], ["Tl", "4i", 0.0319, 0, 0.6895], ["Tl", "4i", 0.3211, 0, 0.8602], ["S", "4i", 0.3327, 0, 0.1791]], "relaxed_in": "r²SCAN+rVV10", "starting_structure": "a calculated one from the Alexandria database"}, "values": {"sites": {"Hg1": {"Vzz_1e21_V_per_m2": -8.28, "asymmetry": 0.23, "Vzz_axis": "at 38° to its shortest bond (to Tl)", "isotope": "201Hg", "quadrupole_coupling_size_MHz": 77.4, "highest_NQR_line_MHz": 39.1}, "Hg2": {"Vzz_1e21_V_per_m2": -5.29, "asymmetry": 0.56, "Vzz_axis": "at 72° to its shortest bond (to Hg)", "isotope": "201Hg", "quadrupole_coupling_size_MHz": 49.5, "highest_NQR_line_MHz": 26.0}, "Tl1": {"Vzz_1e21_V_per_m2": 16.9, "asymmetry": 0.7}, "Tl2": {"Vzz_1e21_V_per_m2": -7.92, "asymmetry": 0.74}, "S": {"Vzz_1e21_V_per_m2": -3.21, "asymmetry": 0.21, "isotope": "33S", "quadrupole_coupling_size_MHz": 5.38, "highest_NQR_line_MHz": 2.71}}}, "ground_state": {"method": "r²SCAN+rVV10", "program": "dft", "energy_above_hull_meV_per_atom": 74, "magnetic_order": "none"}, "notes_on_the_results": {"notes": ["At Tl1, Tl2 and S, a coarser mesh of k-points may change the gradient by up to a quarter, or by 0.04 × 10²¹ V/m² where it is small.", "We haven't compared a gradient at Hg1, Hg2, Tl1 and Tl2 with measurement, so the known error doesn't cover it.", "The remaining notes are on the crystal's structure and ground state.", "Spin–orbit coupling takes the ground state's density of states at the Fermi level from 0.11 to 0.14 per eV per atom."]}, "run_times": {"this_property": ["r²SCAN+rVV10 single point with electric field gradients (9 atoms, 1,620 k-points): 64 s on 16 vCPUs (Intel Xeon).", "r²SCAN+rVV10 single point with electric field gradients on a coarser k-mesh as a check (9 atoms, 800 k-points): 2.7 min on 4 vCPUs (Intel Xeon).", "Together these used 28 vCPU-minutes."]}}